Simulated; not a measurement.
{"formula": "Ta2Co3Ir3", "space_group": "Pmmm", "property": "plasma frequency and Fermi velocity", "method": {"name": "r²SCAN", "program": "The DFT code and BoltzTraP2 26.3.1", "known_error": "In our tests on 28 metals, its plasma frequencies missed the measured ones by 13% in the median and were mostly too high, most of all in the magnets Fe and FeSn, at 1.7 and 2.6 times the measured."}, "notes": ["BoltzTraP2 interpolated the bands from 182 irreducible k-points. The sums over the Fermi surface are at 300 K, without spin–orbit coupling. The plasma frequency is Drude's, unscreened. All electrons are taken to have one mean free path λ, which isn't calculated. Correlations that make electrons heavier are left out.", "These are the figures of the magnetic order that is given, and can change much with that order.", "The remaining notes are on the crystal's structure and ground state.", "r²SCAN puts the magnetic metals Cr, Fe and Co too low in energy beside many of their compounds, so one that has been made can seem unstable, most of all where that element is among its competing phases.", "r²SCAN can give a metal moments that are too large, or that the real one lacks, and can choose the wrong order."], "values": {"plasma_frequency_eV": 3.0, "rms_fermi_velocity_1e5_m_per_s": 2.89, "resistivity_times_mean_free_path_1e-16_ohm_m2": 17.5, "lowest_plasma_frequency_eV": 1.61, "highest_plasma_frequency_eV": 3.55, "resistivity_times_mean_free_path_along_best_axis_1e-16_ohm_m2": 13.1, "resistivity_times_mean_free_path_along_worst_axis_1e-16_ohm_m2": 46.1}, "structure": {"cell": {"a": 3.807, "b": 3.829, "c": 7.468}, "sites": [["Ta", "2q", 0, 0, 0.244], ["Co", "1b", 0.5, 0, 0], ["Co", "2t", 0.5, 0.5, 0.2467], ["Ir", "1d", 0.5, 0, 0.5], ["Ir", "1e", 0, 0.5, 0], ["Ir", "1g", 0, 0.5, 0.5]], "relaxed_in": "r²SCAN", "starting_structure": "a calculated one from the Alexandria database"}, "ground_state": {"method": "r²SCAN", "program": "dft", "energy_above_hull_meV_per_atom": 20, "magnetic_order": "antiferromagnetic"}, "notes_on_the_results": {"notes": ["The plasma frequency is 3.55 eV along a, 3.44 along b and 1.61 along c, with a root mean square of 3.00. On their own k-mesh, these sums have 0.56 states per eV and atom at the Fermi level.", "The resistivity times λ is 13.1 × 10⁻¹⁶ Ω m² along a, 13.7 along b and 46.1 along c, with a harmonic mean of 17.5."]}, "run_times": {"this_property": ["r²SCAN single point with band energies, 3 runs (16 atoms, 400 k-points, spin-polarised): from 52 s (bands at 75 k-points) to 1.8 min (bands at 320 k-points) on 16 vCPUs (AMD EPYC), summing to 3.5 min.", "BoltzTraP2, band interpolation and Boltzmann transport, 2 runs (16 atoms, 30 bands): 8 s (75 irreducible k-points) and 8 s (182 irreducible k-points) on 4 vCPUs (AMD EPYC).", "Together these used 58 vCPU-minutes."]}}